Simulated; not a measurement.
{"formula": "SnCl2F2", "space_group": "P-1", "property": "Bader charges", "method": {"name": "r²SCAN+rVV10, with Bader's analysis of the density", "program": "our DFT code", "known_error": "In our tests on over 100 crystals, our DFT code's and VASP's mean charges of an element differed by 0.01 e in the median, and by about 0.3 e at most, in perchlorates, where our DFT code's match a calculation with all the electrons."}, "notes": ["A Bader charge is not an oxidation state: in a salt it's usually smaller, and in an alloy it also counts how the atoms share the space.", "Our own script averages the atoms' charges, and gives any maximum of the density on a bond between two like atoms of a non-metal or metalloid to those atoms.", "The values leave out spin–orbit coupling.", "The remaining notes are on the crystal's structure and ground state.", "The gap of a halide in r²SCAN+rVV10 is typically 25 to 35% too narrow, by our tests."], "structure": {"cell": {"a": 5.14, "b": 5.654, "c": 8.382, "alpha": 105.49, "beta": 103.62, "gamma": 99.46}, "sites": [["Sn", "2i", 0.1819, 0.4262, 0.3573], ["Cl", "2i", 0.1317, 0.9439, 0.8158], ["Cl", "2i", 0.3227, 0.6077, 0.1682], ["F", "2i", 0.0837, 0.3566, 0.5748], ["F", "2i", 0.5166, 0.2837, 0.4356]], "relaxed_in": "r²SCAN+rVV10", "starting_structure": "a calculated one from the Alexandria database"}, "values": {"mean_charges_e": {"Sn": 2.48, "Cl": -0.5, "F": -0.74}, "mean_basin_volumes_Å3": {"Sn": 11.5, "Cl": 33.7, "F": 14.9}}, "ground_state": {"method": "r²SCAN+rVV10", "program": "our DFT code", "energy_above_hull_meV_per_atom": 37, "magnetic_order": "none"}, "notes_on_the_results": {"notes": ["The remaining notes are on the crystal's structure and ground state.", "The crystal lies 37 meV per atom above another structure of this formula, one from our own calculations in space group C2/m."]}, "run_times": {"this_property": ["Our DFT code, r²SCAN+rVV10 single point with Bader charges (10 atoms, 216 k-points): 17 s on 16 vCPUs (Intel Xeon)."]}}